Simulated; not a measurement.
{"formula": "Nb2B3", "space_group": "Cmcm", "property": "core-level shift in X-ray photoemission", "of": {"line": "B 1s", "reference": "ZrB₂, in space group 191"}, "method": {"name": "r²SCAN without spin–orbit coupling, with a core electron lifted to the Fermi level on one atom in a supercell of 90 atoms, and the valence electrons relaxed (ΔSCF). Our own script subtracts the reference crystal's result", "program": "VASP 6.6.1", "known_error": "In our tests on 43 lines of metals it missed the measured shifts by 0.3 eV on average, and Pd's and Pt's in intermetallics were about 0.6 too high."}, "notes": ["The sites of B are numbered as the structure lists them, and a value without a site is the mean over its atoms.", "A positive shift is a higher binding energy than the reference's. The initial-state part is from the level's depth in the ground state, and the screening part is positive where the hole is screened less well than in the reference. Satellites, vibrations and surfaces are left out.", "The level's depth is from the crystal's own cell, and the screening part from two runs of the supercell with the same settings, with the hole and without. There the hole's atom is a species of its own, and the others may have softer PAW files.", "The reference was calculated at its measured structure."], "structure": {"cell": {"a": 3.308, "b": 19.487, "c": 3.128}, "sites": [["Nb", "4c", 0, 0.0689, 0.25], ["Nb", "4c", 0, 0.7975, 0.25], ["B", "4c", 0, 0.3844, 0.25], ["B", "4c", 0, 0.477, 0.25], ["B", "4c", 0, 0.6652, 0.25]], "relaxed_in": "r²SCAN", "starting_structure": "a calculated one from the Materials Project"}, "values": {"binding_energy_from_the_fermi_level_eV": 188.34, "binding_energy_shift_eV": 0.44, "initial_state_part_eV": 0.58, "screening_part_eV": -0.14, "binding_energy_from_the_fermi_level_by_site_eV": {"B1": 188.39, "B2": 188.55, "B3": 188.08}, "binding_energy_shift_by_site_eV": {"B1": 0.49, "B2": 0.65, "B3": 0.18}, "initial_state_part_by_site_eV": {"B1": 0.61, "B2": 0.76, "B3": 0.36}, "screening_part_by_site_eV": {"B1": -0.12, "B2": -0.11, "B3": -0.18}, "counted_from": "the Fermi level", "reference_counted_from": "the Fermi level"}, "ground_state": {"method": "r²SCAN", "program": "our DFT code", "energy_above_hull_meV_per_atom": 0, "magnetic_order": "none"}, "run_times": {"this_property": ["VASP, r²SCAN ground state with its core levels, 2 runs: 29 s (3 atoms, 8,379 k-points) and 91 s (10 atoms, 864 k-points) on 16 vCPUs (AMD EPYC).", "VASP, r²SCAN ΔSCF core-level binding energy from a ground state and a core-hole run, 4 runs: from 12 min (81 atoms, 48 k-points) to 21 min (90 atoms, 36 k-points) on 16 vCPUs, summing to 71 min.", "Together these used 19 vCPU-hours.", "Its runs, timed or not, include those on its reference."]}}